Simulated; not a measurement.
{"formula": "Mg3HgO4", "space_group": "Cmmm", "property": "point defect", "of": {"defect": "Al on Mg's site", "site": ["Mg", "2a", 0, 0, 0]}, "method": {"name": "DD-RSH-CAM supercell at one k-point, with the atoms held where r²SCAN left them after a search in PBEsol, and corrected for its size", "program": "VASP 6.6.1, with our DFT code for the band gap and the permittivities, and pydefect 0.10.1 for the correction", "known_error": "Seventeen donors' levels were 0.19 eV from measured ones on average, but the six deeper than 0.1 eV were 0.4 off and the worst 1.7."}, "notes": ["Charges from +1 to −1 were calculated, in a supercell of 96 atoms whose images lie 10.8 Å apart. There, at one mean-value k-point, away from Γ, VASP relaxed eleven defect structures with PBEsol, and then, with r²SCAN, the best at each charge that the defect held. A relaxation stops, often at its first step in the second functional, once it is predicted to gain under 4 meV more in the first or 8 meV in the second, and that gain is counted. One that runs out of steps may have up to 50 meV left. The size correction (after Kumagai and Oba) uses a static permittivity of 18 to 22 by axis. Of two sites it is on the one that is lowest at a charge of +1, by 0.99 eV in PBEsol. Its other charges were started only there, and on another site its levels may differ.", "Only the nearest neighbours are listed, so longer bonds may be left out.", "The remaining notes are on the crystal's structure and ground state.", "The gap in r²SCAN is typically 20 to 30% too narrow, by our tests."], "caution": "Some of these results are doubtful; see the notes after them.", "values": {"host_band_gap_eV": 3.3, "stable_charges": [1, 0], "transition_levels": [{"charges": "+1/0", "above_valence_band_eV": 3.3, "below_conduction_band_eV": 0.0, "kind": "shallow donor"}]}, "structure": {"cell": {"a": 6.297, "b": 8.805, "c": 3.1}, "sites": [["Mg", "2a", 0, 0, 0], ["Mg", "4f", 0.25, 0.25, 0.5], ["Hg", "2b", 0.5, 0, 0], ["O", "4h", 0.2184, 0, 0.5], ["O", "4i", 0, 0.2371, 0]], "relaxed_in": "r²SCAN", "starting_structure": "a guess, made by putting other elements into a known structure and scaling its cell"}, "ground_state": {"method": "r²SCAN", "program": "our DFT code", "energy_above_hull_meV_per_atom": 171, "magnetic_order": "none"}, "notes_on_the_results": {"notes": ["VASP then ran DD-RSH-CAM on two of the defect's structures and on the perfect cell, with the atoms held. Those are the states that were stable in r²SCAN or might become so, and the hybrid hasn't tested any other charge. The valence-band top is the perfect cell's highest level, moved by r²SCAN's step from its k-point to the true top, and the gap of 3.3 eV is DD-RSH-CAM's by our DFT code. These values leave out spin–orbit coupling, which narrows the ground state's gap by 0.05 eV. DD-RSH-CAM's share of exact exchange falls from 100% at short range to 24% at long range, which is the inverse of the crystal's electronic permittivity, and is half way between at 0.3 Å.", "As the Fermi level rises through the gap, the defect's charge goes from +1 to 0. (+1/0) is shallow: no deeper state of its electron was found, and a hydrogen-like model with a calculated band mass of 0.27 free-electron masses binds it by under 0.01 eV. No negative state was found to be stable in the gap.", "Counting from the valence-band top, the study from r²SCAN's energies, in HSE06's gap of 2.1 eV, has (+1/0) shallow, under 0.01 eV from the conduction-band bottom by a hydrogen-like model.", "At a charge of +1, it has 6 O at 1.92 to 1.97 Å, where Mg had 6 O at 2.08 Å.", "In DD-RSH-CAM some of the charge is in a band at a charge of 0, so that state is left out.", "At a charge of −1 the extra electrons spread widely from each of the search's usual starting structures that settled in PBEsol, whose conduction band lies too low. So four distorted starting structures were relaxed again at a k-point where that band lies 0.81 eV higher. None gave a settled structure with those electrons localised in the gap. A DX centre isn't ruled out.", "These further numbers aren't settled. A state at a charge of 0 isn't counted, since some of the charge is in a band. If it is counted, then by DD-RSH-CAM's own states, at +1 and 0, (+1/0) lies 0.18 eV inside the conduction band. The energy of so spread an electron depends on the cell. At its one k-point, the perfect crystal's lowest empty level lies 0.75 eV above the conduction-band bottom, and the electron gains up to 0.42 eV by exchange with itself.", "A shallow level's depth isn't the hybrid's own, since the model takes its mass and permittivity from the study in r²SCAN. In our tests on nine oxides of Zn, Cd or main-group metals, DD-RSH-CAM's gap was always wider than the measured one, by 0.7 eV on average. So this gap may be too wide, and levels may lie nearer one edge or both than is given."]}, "run_times": {"this_property": ["Our DFT code, r²SCAN DFPT permittivity and Born charges with their ground state (8 atoms, 180 k-points, further k-points of its own for the field's response): 16 s on 16 vCPUs (AMD EPYC).", "Our DFT code, RPA@r²SCAN dielectric matrix at one q-point with its ground state (8 atoms, 9 k-points, 771 empty bands, 150 eV screening cutoff): 11 s on 4 vCPUs (AMD EPYC).", "Our DFT code, DD-RSH-CAM single point (8 atoms, 225 k-points): 27 s on 16 vCPUs (AMD EPYC).", "Our DFT code, DD-RSH-CAM's screened stand-in single point with band energies (8 atoms, 225 k-points, bands at 4 k-points): 66 s on 16 vCPUs (AMD EPYC).", "Our DFT code, r²SCAN single point (8 atoms, 120 k-points): 4 s on 4 vCPUs (AMD EPYC).", "Our DFT code, HSE06 single point with band energies (8 atoms, 225 k-points, bands at 4 k-points): 50 s on 16 vCPUs (AMD EPYC).", "Our DFT code, r²SCAN single point with band energies (8 atoms, 250 k-points, bands at 4 k-points): 4 s on 4 vCPUs (AMD EPYC).", "Our DFT code, r²SCAN DFPT Γ-point phonons, permittivity and Born charges with their ground state (8 atoms, 180 k-points, further k-points of its own for the field's response): 21 s on 16 vCPUs (AMD EPYC).", "pydefect, finite-size charge corrections, 12 runs: 2 to 3 s each on 4 vCPUs (AMD EPYC), summing to 27 s.", "Its runs, timed or not, include those on the perfect crystal, and the semilocal search for the defect's structures."]}}